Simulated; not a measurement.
{"formula": "GaCl3", "space_group": "C2/m", "property": "orbital make-up of the electronic states", "method": {"name": "r²SCAN+rVV10, with Löwdin's projections of the states", "program": "our DFT code", "known_error": "In our tests on 61 crystals, our DFT code and VASP agreed within 0.05 eV on a centre and 1 point on a share nine times in ten, but another choice of orbitals often changes a share by 10 to 60% of itself, and typically moves a centre by 0.1 eV, or by 0.3 for an early metal's d and 0.7 for a metal's p."}, "notes": ["Our DFT code projects the states on free atoms' orbitals, made orthogonal by Löwdin's method, and our own script averages over energy, so counts and shares are approximate.", "A shell's centre is the mean energy of the middle 80% of its filled states, over all its element's atoms, and its marks are the means around their 10% and 90% points. Its count includes its share of the bonds, so a formally empty shell has one too.", "Energies are from the valence-band top, and states are counted down to −17 eV. A shell may have gaps between its marks, so its centre is a mean and needn't be a level. Weight in a distant band can pull a mark far out, and the centre too.", "The shares of the highest filled and the lowest empty state are means over any states that are degenerate with them. Those within 0.3 eV can differ, since a flatter band nearby can outweigh that state.", "The rest of the states lies in shells that aren't named, such as most elements' outer s, or in no orbital, as between the atoms.", "The remaining notes are on the crystal's structure and ground state.", "In a crystal of molecules, the gap in r²SCAN+rVV10 was typically 35 to 45% narrower than by G₀W₀ in our tests."], "structure": {"cell": {"a": 11.947, "b": 6.742, "c": 6.959, "beta": 125.78}, "sites": [["Ga", "4i", 0.1599, 0, 0.2322], ["Cl", "4g", 0, 0.2414, 0], ["Cl", "4i", 0.1937, 0, 0.5682], ["Cl", "4i", 0.3231, 0, 0.1965]], "relaxed_in": "r²SCAN+rVV10", "starting_structure": "a measured one from the Crystallography Open Database"}, "values": {"filled_shells": {"Ga 4s": {"electrons_per_atom": 0.9, "centre_eV": -7.4, "lower_mark_eV": -15.0, "upper_mark_eV": -4.4}, "Ga 4p": {"electrons_per_atom": 1.5, "centre_eV": null, "lower_mark_eV": null, "upper_mark_eV": -1.5}, "Cl 3p": {"electrons_per_atom": 5.3, "centre_eV": -1.44, "lower_mark_eV": -4.0, "upper_mark_eV": -0.2}}, "shares_within_0.3_eV_of_the_valence_band_top_percent": {"Cl 3p": 98, "Ga 4p": 1, "the rest": 1}, "shares_within_0.3_eV_of_the_conduction_band_bottom_percent": {"Ga 4s": 53, "Cl 3p": 33, "Ga 4p": 1, "the rest": 12}, "shares_of_the_highest_filled_state_percent": {"Cl 3p": 99, "Ga 4p": 1, "the rest": 1}, "shares_of_the_lowest_empty_state_percent": {"Ga 4s": 56, "Cl 3p": 31, "the rest": 13}}, "ground_state": {"method": "r²SCAN+rVV10", "program": "our DFT code", "energy_above_hull_meV_per_atom": 0, "magnetic_order": "none"}, "notes_on_the_results": {"notes": ["Part of Ga 4p lies far down, among the s bands, which pull its lower mark down to −14.9 eV, and can pull its centre too, which comes out at −6.77 eV, so neither is given as a value."]}, "run_times": {"this_property": ["Our DFT code, r²SCAN+rVV10 single point with density of states (8 atoms, 5×5×5 k-mesh, 10×10×10 k-mesh for the density of states): 18 s on 16 vCPUs (AMD EPYC)."]}}